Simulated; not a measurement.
{"formula": "Li3Sb", "space_group": "P6_3/mmc", "property": "Mössbauer parameters", "of": {"nucleus": "121Sb"}, "method": {"name": "r²SCAN", "program": "dft", "known_error": "In our tests its isomer shifts missed 16 measured ones by 0.5 mm/s on average, and its quadrupole couplings missed 83 measured ones of various elements, three of them Sb's, by 10% in the median."}, "notes": ["The parameters are for atoms at rest. Velocities are for the γ ray of 37.13 keV. The coupling is eQVzz, for the ground level's tabulated quadrupole moment Q of −543 mb (Stone, IAEA, INDC(NDS)-0833, 2021).", "The isomer shift is against InSb, from the density at the nucleus by a straight line that is fitted to the measured shifts of 16 sites. In our tests that line put InSb itself at +0.47 mm/s, and not at zero. How well it ranks similar crystals hasn't been tested.", "Spin–orbit coupling is left out, which can move the gradients at and beside Sb. In our tests it moved some heavy elements' by next to nothing, and Bi's in Bi₂Se₃ by over half.", "The remaining notes are on the crystal's structure and ground state.", "With spin–orbit coupling a gap in r²SCAN is usually too narrow, so it needn't be nearer the real one than the gap without."], "caution": "The crystal's structure or ground state is in some doubt; see the notes after the results.", "structure": {"cell": {"a": 4.679, "c": 8.329}, "sites": [["Li", "2b", 0, 0, 0.25], ["Li", "4f", "1/3", "2/3", 0.5877], ["Sb", "2c", "1/3", "2/3", 0.25]], "relaxed_in": "r²SCAN", "starting_structure": "a measured one from the Crystallography Open Database"}, "values": {"sites": {"Sb": {"isomer_shift_mm_per_s": 2.03, "quadrupole_coupling_mm_per_s": -1.42, "Vzz_1e21_V_per_m2": 3.24, "asymmetry": 0, "Vzz_axis": "along c (towards a neighbouring Li)"}}}, "ground_state": {"method": "r²SCAN", "program": "dft", "energy_above_hull_meV_per_atom": 0, "magnetic_order": "none"}, "notes_on_the_results": {"notes": ["By Löwdin's projections, Sb's valence shell holds 1.64 s and 4.91 p electrons, of which the p orbital along the axis of Vzz holds 1.63 electrons, and the two across it 1.64 each on average. These counts move charge from anions to cations, so they compare only between sites with like neighbours, and to about 0.03 electron. In our tests an imbalance of under 0.2 electron followed the gradient poorly. In a few test crystals an s electron was worth about −19 mm/s of shift, and a p electron +1.", "The remaining notes are on the crystal's structure and ground state.", "Without spin–orbit coupling, a narrow gap in r²SCAN of a compound of Sb, Te, Hg or Tl can be too wide as well as too narrow."]}, "run_times": {"this_property": ["r²SCAN single point with electric field gradients (8 atoms, 320 k-points): 5 s on 4 vCPUs (AMD EPYC).", "r²SCAN single point (8 atoms, 320 k-points): 5 s on 4 vCPUs (AMD EPYC).", "Together these used 40 vCPU-seconds."]}}